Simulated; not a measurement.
{"formula": "CsCrSe3", "space_group": "P-1", "property": "relaxed structure and formation energy", "method": {"name": "r²SCAN+rVV10", "program": "dft"}, "notes": ["A learned potential took the relaxation's first steps, and DFT finished it. No distortion of lower symmetry was looked for, except any that an order of spins or orbitals brings, so the crystal may be unstable against one.", "The hull is built from a list of measured and predicted phases of these elements, in the same method. Most of those were relaxed by a learned potential and then loosely by DFT, which in a few left the potential's cell as it was.", "In our tests the cohesive energies of 22 transition metals missed by 0.4 eV per atom on average, and a compound carries its elements' errors in proportion.", "A label such as Se1 counts that element's sites, in the structure's order.", "The formation energy is relative to bcc Cs, antiferromagnetic bcc Cr and trigonal Se.", "Our list of phases has no other structure of this formula, so none was compared.", "Its gap is called direct or indirect in the zone of the magnetic cell, which is twice as large as the crystal's primitive cell and folds its bands.", "Without a U, the gap in r²SCAN+rVV10 of a compound with moments on an open d shell can be several times too narrow.", "r²SCAN+rVV10 can choose the wrong magnetic order, or give one to a crystal that really has none."], "structure": {"cell": {"a": 6.641, "b": 7.668, "c": 7.06, "alpha": 93.5, "beta": 109.57, "gamma": 113.93}, "sites": [["Cs", "2i", 0.2293, 0.3807, 0.1747], ["Cr", "2i", 0.2255, 0.9273, 0.5138], ["Se", "2i", 0.1924, 0.6302, 0.6143], ["Se", "2i", 0.2064, 0.1859, 0.692], ["Se", "2i", 0.3472, 0.9576, 0.2381]], "relaxed_in": "r²SCAN+rVV10", "before_relaxation": {"source": "a calculated one from the Open Quantum Materials Database", "space_group": "P-1", "cell": {"a": 6.572, "b": 7.666, "c": 7.759, "alpha": 100.88, "beta": 106.34, "gamma": 112.25}, "sites": [["Cs", "2i", 0.2234, 0.3577, 0.1758], ["Cr", "2i", 0.2249, 0.929, 0.5105], ["Se", "2i", 0.1957, 0.6432, 0.6011], ["Se", "2i", 0.2001, 0.2014, 0.6872], ["Se", "2i", 0.3534, 0.9437, 0.2574]]}}, "values": {"formation_energy_eV_per_atom": -0.862, "energy_above_hull_meV_per_atom": 92, "cohesive_energy_eV_per_atom": 3.39, "band_gap_eV": 0.39, "gap_is_direct": false, "least_direct_gap_eV": 0.45, "density_g_per_cm3": 4.65, "volume_Å3_per_atom": 30.14, "magnetic_order": "antiferromagnetic", "kind_of_order_is_decided_in_this_method": true, "net_moment_μB_per_formula_unit": 0.0, "dimensions_of_bonding": 3, "is_polar": false, "nearest_neighbours_Å": {"Cr–Se": 2.34, "Cs–Se": 3.56}, "neighbours": {"Cs": "11 Se at 3.56 to 4.50 Å, 2 Cs at 4.33 and 4.47 Å and 2 Cr at 4.34 Å [3 more Se at 5.31 to 5.44 Å]", "Cr": "5 Se at 2.34 to 2.52 Å [CrSe₅ trigonal bipyramid]", "Se1": "1 Cr at 2.37 Å, 1 Se at 2.41 Å (Cr–Se–Se 108°) and 4 Cs (3 at 3.56 to 3.68 and 1 at 4.48 Å)", "Se2": "2 Cr at 2.35 and 2.48 Å (95° apart) and 3 Cs (1 at 3.57, 1 at 3.62 and 1 at 4.05 Å)", "Se3": "2 Cr at 2.34 and 2.52 Å (90° apart) and 3 Cs (1 at 3.65, 1 at 3.66 and 1 at 4.13 Å)"}, "shortest_distances_of_other_pairs_Å": {"Cr–Cr": 3.43}, "lowest_mixture_of_other_formulas": [{"formula": "CsCr5Se8", "space_group": "C2/m", "share_of_atoms": 0.56, "formation_energy_eV_per_atom": -0.973, "structure_is_from": "the Materials Project"}, {"formula": "Cs2Se3", "space_group": "Cmc2_1", "share_of_atoms": 0.3, "formation_energy_eV_per_atom": -1.013, "structure_is_from": "the Materials Project"}, {"formula": "Cs2Se5", "space_group": "P2_12_12_1", "share_of_atoms": 0.14, "formation_energy_eV_per_atom": -0.75, "structure_is_from": "the Materials Project"}], "energy_above_that_mixture_meV_per_atom": 92}, "notes_on_the_results": {"notes": ["Through its 5 Se, Cr shares edges with 2 Cr. That count leaves out Cs."], "on_the_method": {"known_error": "On compounds with a large volume per atom in our tests, it missed measured formation enthalpies by 0.06 eV per atom and volumes by 1.7% on average. Its competing phases and elements may have used any of our builds. Put on one zero, their energies agreed within 0.13 meV per atom in nine of ten, but about one magnetic run in fifty ended in another state."}}, "run_times": {"relaxation_and_ground_state": ["The learned potential PET-OMat, first guess at the structure, which DFT may not use (10 atoms): 6 s on 4 vCPUs (AMD EPYC).", "r²SCAN+rVV10 single point, 31 runs: from 10 s (10 atoms, 120 k-points, light settings) to 2.2 min (20 atoms, 168 k-points, spin-polarised) on 16 vCPUs (Intel Xeon), summing to 16 min.", "r²SCAN+rVV10 relaxation, 5 runs (spin-polarised): from 42 s (10 atoms, 144 k-points, 2 steps) to 1.8 min (20 atoms, 40 k-points, 9 steps) on 16 vCPUs (Intel Xeon), summing to 5.7 min.", "r²SCAN+rVV10 single point with band energies, 3 runs (20 atoms, 168 k-points, spin-polarised): from 1.8 min (bands at 60 k-points) to 2.5 min (bands at 156 k-points) on 16 vCPUs (Intel Xeon), summing to 6.1 min.", "Together these used 7.5 vCPU-hours."]}}